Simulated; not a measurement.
{"formula": "Cu2O(SO4)", "space_group": "C2/m", "property": "relaxed structure and ground state", "method": {"name": "r²SCAN+rVV10", "program": "dft", "in_general": "The crystal is relaxed with density functional theory in a plane-wave PAW code, using r²SCAN+rVV10, with spin. That is r²SCAN, a meta-GGA functional, with the nonlocal rVV10 term for dispersion forces. DFT starts from a learned potential's guess (PET-MAD or PET-OMat) where that lies near the starting structure, and from the starting structure too where the guess goes far. A few collinear magnetic orders are tried wherever a moment survives, and the relaxation keeps the starting symmetry unless such an order lowers it. All this is at 0 K, for perfectly ordered crystals, without zero-point energy, spin–orbit coupling or a Hubbard U."}, "values": {"volume_Å3_per_atom": 11.67, "density_g_per_cm3": 4.25, "formation_energy_eV_per_atom": -1.124, "cohesive_energy_eV_per_atom": 4.32, "band_gap_eV": 1.1, "least_direct_gap_eV": 1.12, "magnetic_order": "antiferromagnetic", "net_spin_moment_μB_per_formula_unit": 0.0, "largest_atomic_spin_moment_μB": 0.65}, "structure": {"cell": {"a": 9.288, "b": 6.262, "c": 7.558, "beta": 121.83}, "sites": [["Cu", "4e", 0.25, 0.25, 0], ["Cu", "4i", 0.0709, 0, 0.2199], ["S", "4i", 0.4033, 0, 0.6833], ["O", "4i", 0.15, 0, 0.0216], ["O", "4i", 0.2965, 0, 0.455], ["O", "4i", 0.306, 0, 0.7844], ["O", "8j", 0.0154, 0.3065, 0.7449]], "relaxed_in": "r²SCAN+rVV10", "starting_structure": "a measured one from the Crystallography Open Database", "before_relaxation": {"space_group": "C2/m", "cell": {"a": 9.37, "b": 6.319, "c": 7.639, "beta": 122.34}, "sites": [["Cu", "4e", 0.25, 0.25, 0], ["Cu", "4i", 0.0721, 0, 0.2182], ["S", "4i", 0.3976, 0, 0.6843], ["O", "4i", 0.1514, 0, 0.0217], ["O", "4i", 0.2947, 0, 0.4593], ["O", "4i", 0.2962, 0, 0.7768], ["O", "8j", 0.0084, 0.3094, 0.7502]]}}, "measured": ["Measured at an unlisted temperature: a = 9.370 Å, b = 6.319 Å, c = 7.639 Å and β = 122.34° (Effenberger, Monatshefte für Chemie - Chemical Monthly, 1985; COD 9009694). The relaxed volume is 2.3% smaller. In the measured cell, the relaxed fractional coordinates put every atom within 0.10 Å of its measured place."], "notes_on_the_results": {"notes": ["Relaxed Cu₂O(SO₄): space group C2/m, 16 atoms in the primitive cell, 11.67 Å³ per atom, 4.25 g/cm³", "Neighbours: Cu1 has 6 O (2 at 1.87, 2 at 2.04 and 2 at 2.50 Å) [CuO₆ octahedron, uneven bonds, angles 79 to 101°]. Cu2 has 5 O (2 at 1.90, 1 at 1.99 and 2 at 2.15 Å) [distorted CuO₅ trigonal bipyramid]. S has 4 O (1 at 1.46, 1 at 1.47 and 2 at 1.50 Å). O1 has 4 Cu (2 at 1.87, 1 at 1.90 and 1 at 1.99 Å). O2 has 1 S at 1.47 Å and 1 Cu at 1.90 Å (S–O–Cu 146°). O3 has 1 S at 1.46 Å and 2 Cu at 2.50 Å. O4 has 1 S at 1.50 Å and 2 Cu at 2.04 and 2.15 Å. The shortest Cu–Cu distance is 2.86 Å.", "Formation energy: −1.124 eV per atom, from fcc Cu (space group Fm-3m), orthorhombic S₈ (space group Fddd) and O₂ molecules.", "Cohesive energy: 4.32 eV per atom, from free atoms. The elements' own are Cu 4.13, S 3.08, O 2.85. The calculated values leave out spin–orbit coupling, which hardly changes the cohesive energy of this crystal. That estimate has only the changes in the elements' own cohesive energies.", "Magnetism: antiferromagnetic, with no net moment. Spins are parallel out to 2.86 Å, and opposed in half of the Cu1–Cu2 pairs at 2.98 Å and in all of the Cu1–Cu1 pairs at 3.13 Å. The spins form (010) layers 1.6 Å apart, two up and two down. The moments within atomic spheres, whose radii are about 0.4 of each atom's shortest bond and so grow with it, are Cu1 ±0.63; Cu2 ±0.65; O1 ±0.20; O4 ±0.05 and ±0.02 μB.", "This is the lowest state found from 15 collinear starts. On the structure relaxed from parallel spins, rougher runs with fewer k-points give the states these energies in meV per Cu, by the share of pairs that are opposed: this order (none of Cu2–Cu2 at 2.88 Å, half of Cu1–Cu2 at 2.96 Å, none of Cu1–Cu1 at 4.65 Å and all of Cu2–Cu2 at 4.90 Å), −8.3; none of Cu2–Cu2 at 2.88 Å, half of Cu1–Cu2 at 2.96 Å, none of Cu1–Cu1 at 4.65 Å and none of Cu2–Cu2 at 4.90 Å, −8.2; none of Cu2–Cu2 at 2.88 Å, half of Cu1–Cu2 at 2.96 Å, all of Cu1–Cu1 at 4.65 Å and none of Cu2–Cu2 at 4.90 Å, −6.9; all of Cu2–Cu2 at 2.88 Å, none of Cu1–Cu2 at 2.96 Å, all of Cu1–Cu1 at 4.65 Å and all of Cu2–Cu2 at 4.90 Å, −4.1; parallel, 0. With each relaxed and with the full k-points, this state lies 11.4 meV per Cu below parallel spins. The list leaves out further states, from −5.3 up.", "This order shifts atoms by up to 0.02 Å, which is averaged out in the structure above. Before that averaging, Cu1 has 6 O (4 at 1.87 to 2.05 and 2 at 2.49 to 2.52 Å).", "Band gap (r²SCAN+rVV10): 1.10 eV, indirect. The least direct gap is 1.12 eV. That is in the zone of the magnetic cell, which is twice as large as the crystal's primitive cell and folds its bands."]}, "run_times": {"this_calculation": ["r²SCAN+rVV10 single point, 2 runs (16 atoms): 11 s (64 k-points, light settings) and 17 s (48 k-points, spin-polarised) on 4 vCPUs (Intel Xeon).", "r²SCAN+rVV10 single point, 20 runs (spin-polarised): from 5 s (16 atoms, 64 k-points, light settings) to 60 s (32 atoms, 120 k-points) on 16 vCPUs, summing to 4.4 min.", "r²SCAN+rVV10 relaxation, 4 runs (spin-polarised): from 18 s (16 atoms, 120 k-points, 6 steps) to 29 s (32 atoms, 24 k-points, 7 steps) on 16 vCPUs, summing to 89 s.", "r²SCAN+rVV10 single point with band energies, 2 runs (32 atoms, 120 k-points, spin-polarised): 49 s (bands at 47 k-points) and 81 s (bands at 85 k-points) on 16 vCPUs (AMD EPYC).", "Together these used 2.2 vCPU-hours."]}}